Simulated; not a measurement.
{"formula": "Nb14WGa", "space_group": "P4/mmm", "property": "Bader charges", "method": {"name": "r²SCAN, with Bader's analysis of the density", "program": "our DFT code", "known_error": "In our tests on over 100 crystals, our DFT code's and VASP's mean charges of an element differed by 0.01 e in the median, and by about 0.3 e at most, in perchlorates, where our DFT code's match a calculation with all the electrons."}, "notes": ["Sites are numbered by element in the order of the structure's list, and are given only where an element's atoms differ by 0.05 e or more.", "A Bader charge is not an oxidation state: in a salt it's usually smaller, and in an alloy it also counts how the atoms share the space.", "Our own script averages the atoms' charges, and gives any maximum of the density on a bond between two like atoms of a non-metal or metalloid to those atoms.", "Electrons between the atoms, as in an electride, count as an atom's unless the density has a maximum there.", "The values leave out spin–orbit coupling."], "structure": {"cell": {"a": 6.561, "c": 6.584}, "sites": [["Nb", "1a", 0, 0, 0], ["Nb", "1c", 0.5, 0.5, 0], ["Nb", "2e", 0, 0.5, 0.5], ["Nb", "2f", 0, 0.5, 0], ["Nb", "8r", 0.2464, 0.2464, 0.2518], ["W", "1b", 0, 0, 0.5], ["Ga", "1d", 0.5, 0.5, 0.5]], "relaxed_in": "r²SCAN", "starting_structure": "a calculated one from the Alexandria database"}, "values": {"mean_charges_e": {"Nb": 0.13, "W": -0.94, "Ga": -0.88}, "charges_of_unlike_sites_e": {"Nb1": -0.03, "Nb2": -0.01, "Nb3": 0.09, "Nb4": 0.08, "Nb5": 0.19}, "mean_basin_volumes_Å3": {"Nb": 17.4, "W": 20.8, "Ga": 18.8}}, "ground_state": {"method": "r²SCAN", "program": "our DFT code", "energy_above_hull_meV_per_atom": 36, "magnetic_order": "none"}, "run_times": {"this_property": ["Our DFT code, r²SCAN single point with Bader charges (16 atoms, 686 k-points): 27 s on 16 vCPUs (AMD EPYC)."]}}